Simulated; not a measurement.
{"formula": "K3Sc2InTe6", "space_group": "C2/m", "property": "Bader charges", "method": {"name": "r²SCAN+rVV10, with Bader's analysis of the density", "program": "our DFT code", "known_error": "In our tests on over 100 crystals, our DFT code's and VASP's mean charges of an element differed by 0.01 e in the median, and by about 0.3 e at most, in perchlorates, where our DFT code's match a calculation with all the electrons."}, "notes": ["A Bader charge is not an oxidation state: in a salt it's usually smaller, and in an alloy it also counts how the atoms share the space.", "Our own script averages the atoms' charges, and gives any maximum of the density on a bond between two like atoms of a non-metal or metalloid to those atoms.", "The values leave out spin–orbit coupling.", "The remaining notes are on the crystal's structure and ground state.", "Without spin–orbit coupling, a narrow gap in r²SCAN+rVV10 of a compound of Sb, Te, Hg or Tl can be too wide as well as too narrow.", "With spin–orbit coupling a gap in r²SCAN+rVV10 is usually too narrow, so it needn't be nearer the real one than the gap without."], "values": {"mean_charges_e": {"K": 0.78, "Sc": 1.73, "In": 1.0, "Te": -1.13}, "mean_basin_volumes_Å3": {"K": 22.3, "Sc": 12.1, "In": 19.5, "Te": 46.7}}, "structure": {"cell": {"a": 7.473, "b": 12.942, "c": 8.46, "beta": 107.12}, "sites": [["K", "2a", 0, 0, 0], ["K", "4g", 0, 0.3345, 0], ["Sc", "4h", 0, 0.1668, 0.5], ["In", "2d", 0, 0.5, 0.5], ["Te", "4i", 0.2301, 0, 0.7006], ["Te", "8j", 0.2355, 0.3316, 0.7011]], "relaxed_in": "r²SCAN+rVV10", "starting_structure": "a calculated one from the Alexandria database"}, "ground_state": {"method": "r²SCAN+rVV10", "program": "our DFT code", "energy_above_hull_meV_per_atom": 50, "magnetic_order": "none"}, "run_times": {"this_property": ["Our DFT code, r²SCAN+rVV10 single point with Bader charges (12 atoms, 100 k-points): 29 s on 16 vCPUs (Intel Xeon)."]}}